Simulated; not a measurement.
{"formula": "LaCoC2", "space_group": "Cc", "property": "Bader charges", "method": {"name": "r²SCAN, with Bader's analysis of the density", "program": "our DFT code", "known_error": "In our tests on over 100 crystals, our DFT code's and VASP's mean charges of an element differed by 0.01 e in the median, and by about 0.3 e at most, in perchlorates, where our DFT code's match a calculation with all the electrons."}, "notes": ["A Bader charge is not an oxidation state: in a salt it's usually smaller, and in an alloy it also counts how the atoms share the space.", "Our own script averages the atoms' charges, and gives any maximum of the density on a bond between two like atoms of a non-metal or metalloid to those atoms.", "Electrons between the atoms, as in an electride, count as an atom's unless the density has a maximum there."], "caution": "The crystal's structure or ground state is in some doubt; see the notes after the results.", "structure": {"cell": {"a": 5.464, "b": 5.465, "c": 7.403, "beta": 102.31}, "sites": [["La", "4a", 0, 0.075, 0], ["Co", "4a", 0.0582, 0.4271, 0.6934], ["C", "4a", 0.332, 0.1774, 0.7717], ["C", "4a", 0.4835, 0.0766, 0.9238]], "relaxed_in": "r²SCAN", "starting_structure": "a calculated one from the Materials Project"}, "values": {"mean_charges_e": {"La": 1.68, "Co": 0.15, "C": -0.91}, "mean_basin_volumes_Å3": {"La": 19.2, "Co": 13.0, "C": 10.9}}, "ground_state": {"method": "r²SCAN", "program": "our DFT code", "energy_above_hull_meV_per_atom": 0, "magnetic_order": "none"}, "notes_on_the_results": {"notes": ["The remaining notes are on the crystal's structure and ground state.", "The ground state's bands, in r²SCAN, touch or overlap only slightly, and that functional can close a real gap."]}, "run_times": {"this_property": ["Our DFT code, r²SCAN single point with Bader charges (8 atoms, 845 k-points): 12 s on 16 vCPUs (AMD EPYC)."]}}